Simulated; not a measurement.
{"formula": "CsInO2", "space_group": "I-42d", "property": "orbital make-up of the electronic states", "method": {"name": "r²SCAN, with Löwdin's projections of the states", "program": "our DFT code", "known_error": "In our tests on 61 crystals, our DFT code and VASP agreed within 0.05 eV on a centre and 1 point on a share nine times in ten, but another choice of orbitals often changes a share by 10 to 60% of itself, and typically moves a centre by 0.1 eV, or by 0.3 for an early metal's d and 0.7 for a metal's p."}, "notes": ["Our DFT code projects the states on free atoms' orbitals, made orthogonal by Löwdin's method, and our own script averages over energy, so counts and shares are approximate.", "A shell's centre is the mean energy of the middle 80% of its filled states, over all its element's atoms, and its marks are the means around their 10% and 90% points. Its count includes its share of the bonds, so a formally empty shell has one too.", "What a shell has below the lowest energy that is counted, as in the 2s bands of N, O and F, is left out, so its count can be short.", "Energies are from the valence-band top, and states are counted down to −12 eV, or −17 for Cs 5p and In 5s. A shell may have gaps between its marks, so its centre is a mean and needn't be a level. Weight in a distant band can pull a mark far out, and the centre too.", "The shares of the highest filled and the lowest empty state are means over any states that are degenerate with them. Those within 0.3 eV can differ, since a flatter band nearby can outweigh that state.", "The empty d shell of Cs isn't projected on, so the other atoms' shares take in part of that weight.", "These states are calculated without spin–orbit coupling, which would split Cs 5p and In 5p.", "The remaining notes are on the crystal's structure and ground state.", "The gap of an oxide of Zn, Cd, In or tetravalent Sn in r²SCAN is often half the real one."], "caution": "Some of these results are doubtful; see the notes after them.", "values": {"filled_shells": {"Cs 5p": {"electrons_per_atom": 5.9, "centre_eV": -7.01, "lower_mark_eV": -7.5, "upper_mark_eV": -6.3}, "In 5s": {"electrons_per_atom": 0.6, "centre_eV": -4.06, "lower_mark_eV": -5.6, "upper_mark_eV": -2.6}, "In 5p": {"electrons_per_atom": 0.9, "centre_eV": -2.44, "lower_mark_eV": -8.2, "upper_mark_eV": -0.9}, "O 2p": {"electrons_per_atom": 5.1, "centre_eV": -1.11, "lower_mark_eV": -3.4, "upper_mark_eV": -0.3}}, "shares_within_0.3_eV_of_the_valence_band_top_percent": {"O 2p": 94, "the rest": 6}, "shares_within_0.3_eV_of_the_conduction_band_bottom_percent": {"In 5s": 22, "O 2p": 18, "In 5p": 1, "the rest": 59}, "shares_of_the_highest_filled_state_percent": {"O 2p": 95, "the rest": 5}, "shares_of_the_lowest_empty_state_percent": {"In 5s": 21, "O 2p": 16, "the rest": 63}}, "structure": {"cell": {"a": 6.335, "c": 8.382}, "sites": [["Cs", "4a", 0, 0, 0], ["In", "4b", 0, 0, 0.5], ["O", "8d", 0.374, 0.25, 0.125]], "relaxed_in": "r²SCAN", "starting_structure": "a calculated one from the Alexandria database"}, "ground_state": {"method": "r²SCAN", "program": "our DFT code", "energy_above_hull_meV_per_atom": 2, "magnetic_order": "none"}, "notes_on_the_results": {"notes": ["The highest energy at which Cs 5p holds most of the states is −6.44 eV, and the next band begins 1.25 eV above that.", "The rest of the states lies in shells that aren't named, such as most elements' outer s, or in no orbital, as between the atoms. At the conduction-band bottom it is so large that the named shells are a poor description. Most metals' empty p shells aren't projected on, so their neighbours' counts and shares take in part of that weight."]}, "run_times": {"this_property": ["Our DFT code, r²SCAN single point with density of states (8 atoms, 6×6×6 k-mesh, 13×13×13 k-mesh for the density of states): 13 s on 16 vCPUs (AMD EPYC)."]}}